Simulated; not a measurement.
{"formula": "Y2Co2SnC", "space_group": "Immm", "property": "electric field gradients and quadrupole couplings", "method": {"name": "r²SCAN", "program": "dft", "known_error": "In our tests on 74 crystals, 83 quadrupole couplings of various elements lay typically 10% from the measured ones, and within 25% four times in five, though small ones can be far off."}, "notes": ["The gradients are for atoms at rest. Vzz is the tensor's principal value of largest size. A coupling is the size of eQVzz/h, for the isotope's tabulated quadrupole moment Q (Stone, IAEA, INDC(NDS)-0833, 2021).", "Spin–orbit coupling is left out, which can move the gradients at and beside Sn. In our tests it moved some heavy elements' by next to nothing, and Bi's in Bi₂Se₃ by over half.", "The remaining notes are on the crystal's structure and ground state.", "r²SCAN puts the magnetic metals Cr, Fe and Co too low in energy beside many of their compounds, so one that has been made can seem unstable, most of all where that element is among its competing phases."], "caution": "Some of these results are doubtful; see the notes after them.", "structure": {"cell": {"a": 4.136, "b": 6.23, "c": 8.435}, "sites": [["Y", "4i", 0, 0, 0.3065], ["Co", "4g", 0, 0.224, 0], ["Sn", "2b", 0, 0.5, 0.5], ["C", "2d", 0.5, 0, 0.5]], "relaxed_in": "r²SCAN", "starting_structure": "a calculated one, made by putting other elements into a structure from the Materials Project or the Crystallography Open Database and relaxing it with the learned potential PET-OMat"}, "values": {"sites": {"Y": {"Vzz_1e21_V_per_m2": 4.72, "asymmetry": 0.36}, "Co": {"Vzz_1e21_V_per_m2": -2.37, "asymmetry": 0.47, "Vzz_axis": "along b (towards a neighbouring C)", "isotope": "59Co", "quadrupole_coupling_size_MHz": 24.0, "highest_NQR_line_MHz": 5.03}, "Sn": {"Vzz_1e21_V_per_m2": -20.0, "asymmetry": 0.45}, "C": {"Vzz_1e21_V_per_m2": -3.75, "asymmetry": 0.06}}}, "ground_state": {"method": "r²SCAN", "program": "dft", "energy_above_hull_meV_per_atom": 120, "magnetic_order": "none"}, "notes_on_the_results": {"notes": ["By Löwdin's projections, Co's d orbitals hold 7.94 electrons, and dxy + dx²−y² − (dxz + dyz)/2 − dz² is +0.34, with z along the axis of Vzz. These counts move charge from anions to cations, so they compare only between sites with like neighbours, and to about 0.03 electron. A positive imbalance makes Vzz more positive, but uneven p orbitals, which aren't counted, often outweigh it.", "At Y, Sn and C, a coarser mesh of k-points may change the gradient by up to a quarter, or by 0.04 × 10²¹ V/m² where it is small."]}, "run_times": {"this_property": ["r²SCAN single point with electric field gradients (6 atoms, 3,600 k-points): 25 s on 16 vCPUs (Intel Xeon).", "r²SCAN single point with electric field gradients (6 atoms, 1,728 k-points): 47 s on 4 vCPUs (Intel Xeon).", "r²SCAN single point (6 atoms, 768 k-points): 33 s on 4 vCPUs (Intel Xeon).", "Together these used 12 vCPU-minutes."]}}